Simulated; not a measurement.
{"formula": "Cu2CdSnSe3S", "space_group": "Cm", "property": "point defect", "of": {"defect": "In on Cd's site"}, "method": {"name": "HSE06 supercell at one k-point, with the atoms held where r²SCAN left them after a search in PBEsol, and corrected for its size", "program": "VASP 6.6.1, with our DFT code for the band gap and the permittivities, and pydefect 0.10.1 for the correction", "known_error": "Twenty donors' levels were 0.13 eV from measured ones on average, but the eight deeper than 0.1 eV were 0.3 off and the worst 1.2; those tests had no host whose gap r²SCAN closes."}, "notes": ["A shallow level's depth isn't the hybrid's own, since the model takes its mass and permittivity from the study in r²SCAN.", "The values leave out spin–orbit coupling.", "The remaining notes are on the crystal's structure and ground state.", "r²SCAN puts Cu's and Ag's filled d levels too high, so such a compound's gap is typically 0.6 to 1.1 eV too narrow, and can close."], "caution": "Some of these results are doubtful; see the notes after them.", "structure": {"cell": {"a": 8.172, "b": 8.185, "c": 6.962, "beta": 125.59}, "sites": [["Cu", "4b", 0, 0.2357, 0], ["Cd", "2a", 0.4854, 0, 0.4789], ["Sn", "2a", 0.9977, 0, 0.4849], ["Se", "2a", 0.6104, 0, 0.2018], ["Se", "4b", 0.1355, 0.2452, 0.7686], ["S", "2a", 0.0995, 0, 0.2129]], "relaxed_in": "r²SCAN", "starting_structure": "a calculated one from the Open Quantum Materials Database"}, "values": {"host_band_gap_eV": 0.74, "stable_charges": [1, 0], "transition_levels": [{"charges": "+1/0", "above_valence_band_eV": 0.74, "below_conduction_band_eV": 0.0, "kind": "shallow donor"}]}, "ground_state": {"method": "r²SCAN", "program": "our DFT code", "energy_above_hull_meV_per_atom": 13, "magnetic_order": "none"}, "notes_on_the_results": {"notes": ["Charges from +1 to −1 were calculated, in a supercell of 48 atoms whose images lie 10.7 Å apart. There, at one mean-value k-point, away from Γ, VASP relaxed ten defect structures with PBEsol, and then, with r²SCAN, the best at each charge that the defect held. A relaxation stops, often at its first step in the second functional, once it is predicted to gain under 4 meV more in the first or 8 meV in the second, and that gain is counted. One that runs out of steps may have up to 50 meV left. The size correction (after Kumagai and Oba) uses a static permittivity of 12.8 to 13.3 by axis, from our DFT code's perturbation theory with r²SCAN. That functional gives this crystal a direct gap of only 0.07 eV, so the permittivity is a rough one, from a coarse k-mesh that avoids the points of high symmetry.", "VASP then ran HSE06 on two of the defect's structures and on the perfect cell, with the atoms held. Those are the states that were stable in r²SCAN or might become so, and the hybrid hasn't tested any other charge. The valence-band top is the perfect cell's highest level, moved by r²SCAN's step from its k-point to the true top, and the gap of 0.7 eV is HSE06's by our DFT code.", "As the Fermi level rises through the gap, the defect's charge goes from +1 to 0. (+1/0) is shallow: no deeper state of its electron was found, and a hydrogen-like model with a calculated band mass of 0.087 free-electron masses binds it by under 0.01 eV. No negative state was found to be stable in the gap.", "Counting from the valence-band top, the study from r²SCAN's energies, in the same gap, has (+1/0) shallow, under 0.01 eV from the conduction-band bottom by a hydrogen-like model.", "At a charge of +1, it has 1 S at 2.53 Å and 3 Se at 2.61 Å, where Cd had 1 S at 2.56 Å and 3 Se at 2.66 Å.", "In HSE06 some of the charge is in a band at a charge of 0, so that state is left out.", "At a charge of −1 the extra electrons spread widely from each of the search's usual starting structures that settled in PBEsol, whose conduction band lies too low. So four distorted starting structures were relaxed again at a k-point where that band lies 0.22 eV higher. None gave a settled structure with those electrons localised in the gap. A DX centre isn't ruled out.", "These further numbers aren't settled. A state at a charge of 0 isn't counted, since some of the charge is in a band. If it is counted, then by HSE06's own states, at +1 and 0, (+1/0) lies 0.71 eV inside the conduction band. The energy of so spread an electron depends on the cell. At its one k-point, the perfect crystal's lowest empty level lies 1.04 eV above the conduction-band bottom, and the electron gains up to 0.12 eV by exchange with itself.", "With so narrow a gap in r²SCAN the bands are far from parabolic, so the band mass is rough, and so is a shallow level's depth. Only the nearest neighbours are listed, so longer bonds may be left out."]}, "run_times": {"this_property": ["Our DFT code, r²SCAN single point (8 atoms, 60 k-points): 20 s on 4 vCPUs (AMD EPYC).", "Our DFT code, HSE06 single point with band energies, 2 runs (8 atoms, 75 k-points): 94 s (bands at 2 k-points) and 2.4 min (bands at 5 k-points) on 16 vCPUs (AMD EPYC).", "Our DFT code, HSE06 single point (8 atoms, 75 k-points): 60 s on 16 vCPUs (AMD EPYC).", "Our DFT code, r²SCAN single point with band energies (8 atoms, 100 k-points, bands at 4 k-points): 28 s on 4 vCPUs (AMD EPYC).", "Our DFT code, r²SCAN DFPT permittivity and Born charges with their ground state (8 atoms, 45 k-points): 2.4 min on 16 vCPUs (AMD EPYC).", "Our DFT code, r²SCAN DFPT Γ-point phonons with their ground state (8 atoms, 45 k-points): 12 min on 16 vCPUs (AMD EPYC).", "pydefect, finite-size charge corrections, 10 runs: 2 to 3 s each on 4 vCPUs, summing to 21 s.", "Its runs, timed or not, include those on the perfect crystal, and the semilocal search for the defect's structures."]}}